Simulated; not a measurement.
{"formula": "Y8SiSe4S3", "space_group": "R-3m", "property": "surface energy and work function", "of": {"face": "(1 0 -1 1)", "terminations": ["2 Y, with Se2S2 at 1.60 Å beneath it as cut", "2 Y, with SiSe2S at 1.59 Å beneath it as cut"]}, "method": {"name": "r²SCAN on a slab", "program": "dft", "known_error": "In our r²SCAN tests, work functions were 0.2 eV too low on average and up to 0.7 (37 faces of 16 crystals), and five elements' mean surface energies within 21% of measurement; compounds' are untested."}, "notes": ["The surface stress is rough: in our test on one face of a metal, it went from 0.8 to 1.9 N/m with the mesh and the thickness.", "The cut parts a slightly buckled plane of atoms, and a face that ends in the whole plane can have very different values.", "The cut breaks 14.2 Y–Se (2.92 to 2.94 Å), 5.3 Y–S (2.76 to 2.78 Å) and 1.8 Y–Si (2.76 Å) bonds per nm², for the two new faces together.", "The slab's two sides differ, so its energy and stress are their means, and any pair of numbers is in the order of the terminations.", "The slab is bare and stoichiometric. A learned potential (PET-OMat) chose its cut and starting positions, from which r²SCAN relaxed it, with its middle held. A reconstruction may have been missed, and no other thickness was tried."], "values": {"mean_surface_energy_J_per_m2": 1.37, "work_function_eV": [3.29, 2.7], "mean_tensile_surface_stress_averaged_over_directions_N_per_m": 0.4, "outer_atoms_move_out_from_slab_middle_A": [{"Y": -0.3}, {"Y": -0.24}]}, "structure": {"cell": {"a": 8.004, "c": 19.969}, "sites": [["Y", "6c", 0, 0, 0.2576], ["Y", "18h", 0.1656, 0.8344, 0.0766], ["Si", "3a", 0, 0, 0], ["Se", "3b", 0, 0, 0.5], ["Se", "9d", 0.5, 0, 0.5], ["S", "9e", 0.5, 0, 0]], "relaxed_in": "r²SCAN", "starting_structure": "a calculated one from the Alexandria database", "slab": {"atoms": 32, "thickness_A": 13.1, "surface_cell": {"a": 8.0, "b": 8.1, "gamma": 119.6}}}, "ground_state": {"method": "r²SCAN", "program": "dft", "energy_above_hull_meV_per_atom": 3, "magnetic_order": "none"}, "notes_on_the_results": {"notes": ["Another cut of this face gives 1.23 J/m², as the mean of its two sides.", "Another cut of this face gives 1.15 J/m², as the mean of its two sides."]}, "run_times": {"this_property": ["The learned potential PET-OMat, first guess at the structure, which DFT may not use (16 atoms): 8 s on 4 vCPUs (Intel Xeon).", "The learned potential PET-OMat, screening and relaxations of candidate slabs, 3 runs (at most 112 atoms): from 39 s (1 face) to 2.5 min (13 faces) on 16 vCPUs (AMD EPYC), summing to 4.0 min.", "r²SCAN relaxation in a fixed cell, 6 runs (32 atoms, 25 k-points, cell with vacuum): from 23 s (7 steps) to 1.8 min (5 steps) on 16 vCPUs, summing to 7.6 min.", "r²SCAN single point, 9 runs: from 34 s to 88 s (both of those: 32 atoms, 49 k-points, cell with vacuum) on 16 vCPUs, summing to 7.6 min.", "Together these used 5.2 vCPU-hours.", "These runs were for 6 cuts of its faces together."]}}